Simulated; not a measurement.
{"formula": "C9H16ClCuNO8", "space_group": "P-1", "property": "relaxed structure and formation energy", "method": {"name": "r²SCAN+rVV10", "program": "dft", "known_error": "On molecular and organic crystals with hydrogen in our tests, none with a Hubbard U, it put 14 formation energies 0.1 eV per atom below their measured enthalpies, and made volumes 5% too small, on average. Its competing phases and elements may have used any of our builds. Put on one zero, their energies agreed within 0.13 meV per atom in nine of ten, but about one magnetic run in fifty ended in another state."}, "notes": ["The hull is built from a list of measured and predicted phases of these elements, in the same method. Most of those were relaxed by a learned potential and then loosely by DFT, which in a few left the potential's cell as it was.", "In our tests the cohesive energies of 22 transition metals missed by 0.4 eV per atom on average, and a compound carries its elements' errors in proportion.", "The formation energy leaves out zero-point energy, which matters with so much hydrogen.", "An organic compound can lie far above the hull and still keep, since its bonds change only over high barriers.", "The groups are judged by their atoms' distances, and leave out bonds to metals.", "A label such as H1 counts that element's sites, in the structure's order.", "The formation energy is relative to N₂ molecules, H₂ molecules, fcc Cu, graphite, O₂ molecules and Cl₂ molecules.", "Our list of phases has no other structure of this formula, so none was compared.", "r²SCAN binds monovalent Cu in oxides too weakly against divalent Cu and the metal, by about 0.1 eV for each Cu atom in our test against measurement. So it makes Cu₂O unstable against CuO and Cu, though the real one is stable.", "Without a U, the gap in r²SCAN+rVV10 of a compound with moments on an open d shell can be several times too narrow.", "r²SCAN+rVV10 can choose the wrong magnetic order, or give one to a crystal that really has none."], "caution": "Some of these results are doubtful; see the notes after them.", "structure": {"cell": {"a": 8.832, "b": 8.728, "c": 10.114, "alpha": 79.34, "beta": 80.23, "gamma": 63.29}, "sites": [["N", "2i", 0.212, 0.079, 0.2837], ["H", "2i", 0.0059, 0.303, 0.3401], ["H", "2i", 0.0409, 0.214, 0.5845], ["H", "2i", 0.1271, 0.1161, 0.8249], ["H", "2i", 0.1392, 0.4039, 0.1558], ["H", "2i", 0.1515, 0.848, 0.1329], ["H", "2i", 0.1735, 0.3527, -0.009], ["H", "2i", 0.2124, 0.3492, 0.7269], ["H", "2i", 0.2333, 0.4537, 0.5848], ["H", "2i", 0.2598, 0.6562, 0.1966], ["H", "2i", 0.278, 0.0361, 0.0829], ["H", "2i", 0.2793, 0.9256, 0.6571], ["H", "2i", 0.3131, 0.0669, 0.8372], ["H", "2i", 0.3253, 0.547, 0.7289], ["H", "2i", 0.4191, 0.8528, 0.2375], ["H", "2i", 0.4719, 0.7439, 0.4803], ["H", "2i", 0.496, 0.576, 0.7169], ["Cu", "2i", 0.3246, 0.6612, 0.9429], ["C", "2i", 0.0074, 0.1612, 0.1188], ["C", "2i", 0.1061, 0.1807, 0.3772], ["C", "2i", 0.1279, 0.1286, 0.5125], ["C", "2i", 0.1846, 0.1409, 0.1387], ["C", "2i", 0.2144, 0.301, 0.0921], ["C", "2i", 0.2601, 0.9704, 0.5515], ["C", "2i", 0.3414, 0.9252, 0.3192], ["C", "2i", 0.3676, 0.8678, 0.4534], ["C", "2i", 0.4006, 0.2594, 0.0882], ["O", "2i", 0.0211, 0.9696, 0.8475], ["O", "2i", 0.0957, 0.6921, 0.9302], ["O", "2i", 0.2052, 0.1673, 0.8206], ["O", "2i", 0.2252, 0.4535, 0.6824], ["O", "2i", 0.2622, 0.7454, 0.1208], ["O", "2i", 0.3754, 0.6191, 0.7539], ["O", "2i", 0.4389, 0.3871, 0.0495], ["O", "2i", 0.4934, 0.8901, 0.8794], ["Cl", "2i", 0.2545, 0.492, 0.3686]], "relaxed_in": "r²SCAN+rVV10", "before_relaxation": {"source": "a measured one from the Crystallography Open Database", "space_group": "P-1", "cell": {"a": 8.82, "b": 8.958, "c": 10.474, "alpha": 77.72, "beta": 80.63, "gamma": 62.9}, "sites": [["N", "2i", 0.2175, 0.0808, 0.2817], ["H", "2i", 0.0346, 0.2898, 0.3414], ["H", "2i", 0.065, 0.1982, 0.5603], ["H", "2i", 0.119, 0.162, 0.787], ["H", "2i", 0.154, 0.3818, 0.1457], ["H", "2i", 0.176, 0.844, 0.117], ["H", "2i", 0.1866, 0.3432, 0.0021], ["H", "2i", 0.221, 0.367, 0.697], ["H", "2i", 0.238, 0.468, 0.5859], ["H", "2i", 0.251, 0.687, 0.182], ["H", "2i", 0.2735, 0.0522, 0.0902], ["H", "2i", 0.2727, 0.9303, 0.6315], ["H", "2i", 0.279, 0.078, 0.824], ["H", "2i", 0.349, 0.546, 0.735], ["H", "2i", 0.408, 0.8564, 0.2588], ["H", "2i", 0.4435, 0.758, 0.4788], ["H", "2i", 0.485, 0.578, 0.733], ["Cu", "2i", 0.3228, 0.6564, 0.9398], ["C", "2i", 0.0101, 0.1663, 0.1188], ["C", "2i", 0.1174, 0.1816, 0.3701], ["C", "2i", 0.1354, 0.1278, 0.5001], ["C", "2i", 0.1903, 0.1427, 0.1383], ["C", "2i", 0.2227, 0.2965, 0.0903], ["C", "2i", 0.2584, 0.9686, 0.5425], ["C", "2i", 0.3388, 0.9248, 0.3205], ["C", "2i", 0.3603, 0.8664, 0.4515], ["C", "2i", 0.4076, 0.259, 0.0898], ["O", "2i", 0.0187, 0.9578, 0.8542], ["O", "2i", 0.0956, 0.6831, 0.9232], ["O", "2i", 0.198, 0.1768, 0.8103], ["O", "2i", 0.2366, 0.4555, 0.6687], ["O", "2i", 0.2533, 0.7459, 0.1076], ["O", "2i", 0.3801, 0.6115, 0.7589], ["O", "2i", 0.4432, 0.3833, 0.05], ["O", "2i", 0.4841, 0.8848, 0.8724], ["Cl", "2i", 0.2473, 0.5086, 0.3615]]}}, "values": {"formation_energy_eV_per_atom": -0.622, "energy_above_hull_meV_per_atom": 144, "cohesive_energy_eV_per_atom": 4.51, "band_gap_eV": 1.86, "gap_is_direct": false, "least_direct_gap_eV": 1.87, "density_g_per_cm3": 1.78, "volume_Å3_per_atom": 9.46, "magnetic_order": "ferromagnetic", "kind_of_order_is_decided_in_this_method": false, "net_moment_μB_per_formula_unit": 1.0, "covalent_groups_of_non_metals_per_formula_unit": {"C9H8NO4": 1, "H2O": 4}, "dimensions_of_bonding": 1, "is_polar": false, "nearest_neighbours_Å": {"H–O": 0.97, "H–C": 1.08, "C–O": 1.24, "N–C": 1.35, "Cu–O": 1.94, "H–Cl": 2.05}, "neighbours": {"N": "3 C (2 at 1.35 and 1 at 1.49 Å)", "H1, H2, H4, H6, H10, H11, H14 and H15": "1 C at 1.08 to 1.09 Å", "H3": "1 O at 0.97 Å, facing 1 O at 1.86 Å (O–H···O 166°)", "H5, H7, H12 and H13": "1 O at 0.98 to 1.00 Å, facing 1 O at 1.61 to 1.71 Å (O–H···O 172 to 175°)", "H8, H9 and H16": "1 O at 0.98 to 0.99 Å, facing 1 Cl at 2.05 to 2.14 Å (O–H···Cl 171 to 175°)", "Cu": "5 O (4 at 1.94 to 1.97 and 1 at 2.27 Å) [distorted CuO₅ square pyramid]", "C1 and C9": "2 O at 1.24 to 1.28 Å (123 to 126° apart) and 1 C at 1.51 to 1.54 Å", "C2 and C7": "1 H at 1.08 to 1.09 Å, 1 N at 1.35 Å and 1 C at 1.38 Å (N–C–C 120°)", "C3, C6 and C8": "1 H at 1.08 Å and 2 C at 1.38 to 1.39 Å (C–C–C 119°)", "C4": "1 H at 1.09 Å, 1 N at 1.49 Å and 2 C at 1.51 and 1.54 Å", "C5": "2 H at 1.09 Å (106° apart) and 2 C at 1.51 Å (C–C–C 111°)", "O1 and O8": "1 C at 1.24 to 1.25 Å", "O2": "1 C at 1.26 Å and 1 Cu at 1.94 Å (C–O–Cu 117°)", "O3 and O4": "2 H at 0.97 to 0.98 Å (103 to 108° apart)", "O5 and O6": "2 H at 0.99 to 1.00 Å (106 to 109° apart) and 1 Cu at 1.95 to 1.97 Å", "O7": "1 C at 1.28 Å and 2 Cu at 1.95 and 2.27 Å", "Cl": "3 H (1 at 2.05, 1 at 2.08 and 1 at 2.14 Å)"}, "shortest_distances_of_other_pairs_Å": {"Cu–Cu": 3.32}, "lowest_mixture_of_other_formulas": [{"formula": "H2O", "space_group": "R-3", "share_of_atoms": 0.5, "formation_energy_eV_per_atom": -1.067, "structure_is_from": "the Materials Project"}, {"formula": "C", "share_of_atoms": 0.222}, {"formula": "NH4Cl", "space_group": "P-43m", "share_of_atoms": 0.167, "formation_energy_eV_per_atom": -0.706, "structure_is_from": "the Materials Project"}, {"formula": "CO2", "space_group": "Pa-3", "share_of_atoms": 0.083, "formation_energy_eV_per_atom": -1.384, "structure_is_from": "the Materials Project"}, {"formula": "Cu", "share_of_atoms": 0.028}], "energy_above_that_mixture_meV_per_atom": 144}, "measured": ["Measured at an unlisted temperature: a = 8.820 Å, b = 8.958 Å, c = 10.474 Å, α = 77.72°, β = 80.63° and γ = 62.90° (Cai et al., CrystEngComm, 2013; COD 7210978). The relaxed volume is 5.1% smaller. In the measured cell, the relaxed fractional coordinates put every atom but H within 0.17 Å of its measured place, and every H within 0.50 Å. A measured place of H is often rough, above all where it was found with X-rays, which hardly see H and put it too near the atom that it is bonded to."], "notes_on_the_results": {"notes": ["DFT reaches this structure both by itself and after a learned potential has taken the relaxation's first steps. No distortion of lower symmetry was looked for, except any that an order of spins or orbitals brings, so the crystal may be unstable against one.", "Its volume ends 5% smaller than in the measured structure from which it began. The calculation leaves out thermal and zero-point expansion.", "Through its 5 O, Cu shares an edge with 1 Cu. That count leaves out N, C and Cl.", "The strongest bonds, judged by their lengths, form chains, separate H₂O groups and single Cl atoms, and the shortest contact between those is H–O at 1.61 Å. Between atoms other than H it is O–O at 2.61 Å.", "The magnetic order is undecided, since the lowest states are too close to rank with confidence.", "The band gap is indirect, from the zone-boundary point k = (0.5, 0.5, 0.5) to the zone-boundary point k = (0, 0, 0.5). Both edges of the gap belong to the minority spin. The least direct gap within one spin lies at the zone-boundary point k = (0.5, 0.5, 0.5). Here k is in the reciprocal axes of the conventional cell."]}, "run_times": {"relaxation_and_ground_state": ["The learned potential PET-MAD, first guess at the structure, which DFT may not use (72 atoms): 48 s on 4 vCPUs (AMD EPYC).", "r²SCAN+rVV10 single point, 26 runs: from 8 s (72 atoms, 12 k-points, light settings) to 25 s (144 atoms, 9 k-points, spin-polarised, light settings) on 16 vCPUs (AMD EPYC), summing to 8.3 min.", "r²SCAN+rVV10 relaxation, 5 runs (spin-polarised): from 57 s (72 atoms, 12 k-points, 14 steps) to 91 s (72 atoms, 18 k-points, 14 steps) on 16 vCPUs (AMD EPYC), summing to 6.2 min.", "r²SCAN+rVV10 single point with band energies, 2 runs (72 atoms, 64 k-points, spin-polarised): 82 s (bands at 38 k-points) and 95 s (bands at 64 k-points) on 16 vCPUs (AMD EPYC).", "Together these used 4.7 vCPU-hours."]}}